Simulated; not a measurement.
{"formula": "YCo3B2", "space_group": "P6/mmm", "property": "sound speeds, the Debye temperature, and rough estimates of the thermal conductivity", "method": {"name": "Christoffel's equation for sound, starting from the crystal as relaxed in BLYP", "program": "dft", "run_in": "BLYP", "by_quantity": ["Debye temperature, longitudinal speed of sound, transverse speed of sound: BLYP, from the elastic constants"], "in_general": "The elastic constants, from strained cells in the ground state's own method, give the speeds and the Debye temperature. Cahill's model gives the conductivity of a glass, and Slack's formula a rough one for the crystal, with no scattering calculated and the anharmonicity guessed from Poisson's ratio. In our test on 51 measured crystals, with r²SCAN's elastic constants, Slack's was typically off by a factor of 2.6, either way. The ground state's own program gives the stresses. Our own scripts fit the elastic constants to them, and apply the published formulas."}, "structure": {"cell": {"a": 5.072, "c": 3.045}, "sites": [["Y", "1a", 0, 0, 0], ["Co", "3g", 0.5, 0, 0.5], ["B", "2c", "1/3", "2/3", 0]], "relaxed_in": "BLYP", "starting_structure": "a measured one from the Crystallography Open Database"}, "values": {"longitudinal_sound_speed_of_a_polycrystal_in_km/s": 6.86, "shear_sound_speed_of_a_polycrystal_in_km/s": 3.9, "Debye_mean_of_the_sound_speeds_in_km/s": 4.33, "highest_sound_speed_in_any_direction_in_km/s": 6.98, "lowest_sound_speed_in_any_direction_in_km/s": 3.61, "acoustic_impedance_of_a_polycrystal_in_MRayl": 48.2, "Debye_temperature_from_the_elastic_constants_in_K": 575, "least_lattice_thermal_conductivity_at_300_K_by_Cahill's_model_in_W/(m_K)": 1.3, "lattice_thermal_conductivity_at_300_K_by_Slack's_formula_in_W/(m_K)": null}, "notes_on_the_results": {"notes": ["Sound, from the elastic constants by the DFT code's BLYP: in a polycrystal 6.86 km/s lengthwise and 3.90 in shear, from a bulk modulus of 188 GPa, a shear modulus of 107 GPa and a density of 7.03 g/cm³. Its acoustic impedance is 48.2 MRayl.", "The three waves' speeds in km/s are 6.98, 4.20 and 3.88 along a; 6.42, 3.88 and 3.88 along c. Over all directions they range from 3.61 to 6.98.", "Debye temperature: 575 K, from a mean speed of 4.33 km/s, which is over the single crystal's directions and weights the slowest waves most.", "Cahill's model gives 1.30 W/(m K) at 300 K for the conductivity that its lattice would have as a glass, which is roughly the least that it could have.", "In BLYP it is a metal, whose electrons carry and scatter heat, so Slack's estimate is left out."]}, "run_times": {"this_calculation": ["BLYP relaxation in a fixed cell for the elastic constants, 4 runs (6 atoms, 4,312 k-points): from 2 s (1 step) to 52 s (3 steps) on 16 vCPUs, summing to 85 s."]}}